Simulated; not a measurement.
{"formula": "YMoN3", "space_group": "Ama2", "property": "spontaneous polarisation and its reversal", "method": {"name": "r²SCAN, by the Berry phase along a path from a relaxed non-polar structure, at 0 K", "program": "The DFT code, with our own scripts for that structure, the path, the branch and the barrier", "known_error": "In our tests on 22 ferroelectric phases, the polarisation at 0 K was typically 28% from the one measured at finite temperature and usually too high, by half or more in all five with barriers under 5 meV per atom. At worst it was 6.6 times the measured one in SrBi₂Ta₂O₉ and 3.5 times in Sn₂P₂S₆, or 1.9 and 2.3 times other published values, which we took up only after seeing those misses. No measurement tests the barrier or the field."}, "notes": ["The polarisation is the change from the reference, a non-polar structure halfway to the reversed crystal, on the one branch that the Berry phase follows over 7 points of a path from there to the crystal, which are interpolated and not relaxed. It is the charge that this route carries, and one that moves other atoms, or turns whole molecules, can give another size or the opposite sign.", "The reference was relaxed with its symmetry held, and is given with its own axes, origin and order of sites.", "The ideal field comes from the path's steepest slope of the energy against the polarisation, with the whole crystal turning over at once. Real crystals switch at far lower fields, by moving the walls between domains, if they don't break down first.", "The search went on to far references, which take a large shear, or a shift of over 1.2 Å for some atom or 0.56 Å as a root mean square.", "Of four far references that were found, DFT was given only the one that a learned potential, PET-OMat, chose after relaxing each itself. No value here is the potential's.", "References were sought only in the crystal's primitive cell. An antipolar order that needs a larger cell wasn't tried, and could lie far lower, even below the crystal.", "The remaining notes are on the crystal's structure and ground state.", "The gap in r²SCAN is typically 20 to 30% too narrow, by our tests."], "caution": "Some of these results are doubtful; see the notes after them.", "values": {"spontaneous_polarisation_μC_per_cm2": 11.8, "switching_barrier_upper_bound_meV_per_atom": 32.9, "polar_well_depth_upper_bound_meV_per_atom": 23.7, "ideal_switching_field_upper_bound_MV_per_cm": 101, "its_components_along_the_axes_μC_per_cm2": {"c": -11.8}, "quanta_between_branches_μC_per_cm2": {"c": 59.3}, "shifts_along_the_polarisation_Å": {"Y": 0.19, "Mo": -0.08, "N1": -0.61, "N2": 0.27, "N3": 0.34}, "reference_band_gap_eV": 1.03, "reference_energy_above_the_crystal_meV_per_atom": 23.7, "reference_structure": {"space_group": "Cmcm", "cell": {"a": 5.681, "b": 14.988, "c": 3.716}, "sites": [["Y", "4c", 0, 0.1991, 0.25], ["Mo", "4c", 0, 0.4076, 0.25], ["N", "4c", 0, 0.5502, 0.25], ["N", "8g", 0.2441, 0.3283, 0.25]]}}, "structure": {"cell": {"a": 3.741, "b": 14.45, "c": 5.405}, "sites": [["Y", "4b", 0.25, 0.1676, 0], ["Mo", "4b", 0.25, 0.4114, 0.0508], ["N", "4b", 0.25, 0.0551, 0.6482], ["N", "4b", 0.25, 0.3028, 0.2301], ["N", "4b", 0.25, 0.3852, 0.7298]], "relaxed_in": "r²SCAN", "starting_structure": "a calculated one from the Alexandria database"}, "ground_state": {"method": "r²SCAN", "program": "dft", "energy_above_hull_meV_per_atom": 34, "magnetic_order": "none"}, "notes_on_the_results": {"notes": ["The shifts of the crystal's sites run from the reference to the crystal, and are measured from the mean of the N atoms. The largest shift in any direction is 0.89 Å, of N.", "The path has a hump, 53% of the way from the crystal to the reference. It may be far smaller or absent on a better path, and another route could be easier. Without the hump, the barrier would be the reference's own height.", "The path has a gap at every point that was calculated.", "A far one, in space group P2/m, lies 745 meV per atom above the crystal. It gives no polarisation, since it has no gap, or one under 0.15 eV, in r²SCAN (whose gaps are usually too narrow).", "The remaining notes are on the crystal's structure and ground state.", "The crystal lies 34 meV per atom above another structure of this formula, one from the Materials Project in space group C2/c."]}, "run_times": {"this_property": ["r²SCAN relaxation, 3 runs (10 atoms): from 21 s (80 k-points, 11 steps) to 23 s (72 k-points, 10 steps) on 4 vCPUs (AMD EPYC), summing to 65 s.", "r²SCAN relaxation, 2 runs (10 atoms): 10 s (320 k-points, 5 steps) and 15 s (300 k-points, 6 steps) on 16 vCPUs (AMD EPYC).", "r²SCAN single point, 2 runs (10 atoms): 15 s (240 k-points) and 23 s (720 k-points) on 4 vCPUs (AMD EPYC).", "r²SCAN single point (10 atoms, 672 k-points): 10 s on 16 vCPUs (AMD EPYC).", "r²SCAN single point with band energies, 2 runs (10 atoms, 60 k-points): 7 s (bands at 4 k-points) and 15 s (bands at 77 k-points) on 4 vCPUs (AMD EPYC).", "r²SCAN single point with Berry-phase polarisation, 7 runs (10 atoms, 539 k-points): 21 to 28 s each on 4 vCPUs (AMD EPYC), summing to 3.0 min.", "The learned potential PET-OMat, screening of polarisation-switching paths (10 atoms, 4 paths): 21 s on 4 vCPUs (Intel Xeon).", "Together these used 31 vCPU-minutes."]}}